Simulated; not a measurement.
{"formula": "K2CaPuO6", "space_group": "Fm-3m", "property": "orbital make-up of the electronic states", "method": {"name": "r²SCAN, with Löwdin's projections of the states", "program": "our DFT code", "known_error": "In our tests on 61 crystals, our DFT code and VASP agreed within 0.05 eV on a centre and 1 point on a share nine times in ten, but another choice of orbitals often changes a share by 10 to 60% of itself, and typically moves a centre by 0.1 eV, or by 0.3 for an early metal's d and 0.7 for a metal's p."}, "notes": ["Our DFT code projects the states on free atoms' orbitals, made orthogonal by Löwdin's method, and our own script averages over energy, so counts and shares are approximate.", "A shell's centre is the mean energy of the middle 80% of its filled states, over all its element's atoms, and its marks are the means around their 10% and 90% points. Its count includes its share of the bonds, so a formally empty shell has one too.", "What a shell has below the lowest energy that is counted, as in the 2s bands of N, O and F, is left out, so its count can be short.", "Energies are from the valence-band top, and states are counted down to −12 eV, or −17 for K 3p. A shell may have gaps between its marks, so its centre is a mean and needn't be a level. Weight in a distant band can pull a mark far out, and the centre too.", "In reality the 5f states of Pu are much changed by spin–orbit coupling and by correlation, which are left out, so their figures are only a rough guide.", "The shares of the highest filled and the lowest empty state are means over any states that are degenerate with them. Those within 0.3 eV can differ, since a flatter band nearby can outweigh that state.", "The rest of the states lies in shells that aren't named, such as most elements' outer s, or in no orbital, as between the atoms. Most metals' empty p shells aren't projected on, so their neighbours' counts and shares take in part of that weight.", "The empty d shell of Ca is projected on for the shares, and not for the counts.", "The d shells of Ca and Pu are wide enough to take in part of the neighbours' states, so their weight in the filled states can be too high.", "The remaining notes are on the crystal's structure and ground state.", "The ground state's two gaps alone don't show whether spin–orbit coupling has inverted the bands.", "Where empty 5f levels set the gap, that in r²SCAN can be far narrower than a hybrid functional's, and we haven't tested it against measurement.", "With spin–orbit coupling a gap in r²SCAN is usually too narrow, unless the bands are inverted, so it needn't be nearer the real one than the gap without."], "values": {"filled_shells": {"K 3p": {"electrons_per_atom": 6.0, "centre_eV": -11.59, "lower_mark_eV": -11.6, "upper_mark_eV": -11.5}, "Pu 6d": {"electrons_per_atom": 1.7, "centre_eV": -3.07, "lower_mark_eV": -4.1, "upper_mark_eV": -2.7}, "Pu 5f": {"electrons_per_atom": 4.7, "centre_eV": -2.23, "lower_mark_eV": -2.8, "upper_mark_eV": -0.9}, "O 2p": {"electrons_per_atom": 4.7, "centre_eV": -1.79, "lower_mark_eV": -3.3, "upper_mark_eV": -0.1}}, "shares_within_0.3_eV_of_the_valence_band_top_percent": {"O 2p": 87, "Pu 5f": 6, "Ca 3d": 1, "the rest": 6}, "shares_within_0.3_eV_of_the_conduction_band_bottom_percent": {"Pu 5f": 99, "the rest": 1}, "shares_of_the_highest_filled_state_percent": {"O 2p": 85, "Pu 5f": 8, "the rest": 7}, "shares_of_the_lowest_empty_state_percent": {"Pu 5f": 99, "the rest": 1}}, "structure": {"cell": {"a": 8.531}, "sites": [["K", "8c", 0.25, 0.25, 0.25], ["Ca", "4a", 0, 0, 0], ["Pu", "4b", 0.5, 0.5, 0.5], ["O", "24e", 0.2706, 0, 0]], "relaxed_in": "r²SCAN", "starting_structure": "a calculated one from the Alexandria database"}, "ground_state": {"method": "r²SCAN", "program": "our DFT code", "energy_above_hull_meV_per_atom": 45, "magnetic_order": "none"}, "notes_on_the_results": {"notes": ["The highest energy at which K 3p holds most of the states is −11.50 eV, and the next band begins 7.75 eV above that."]}, "run_times": {"this_property": ["Our DFT code, r²SCAN single point with density of states, 2 runs (10 atoms, 6×6×6 k-mesh, 11×11×11 k-mesh for the density of states): 5 to 6 s each on 16 vCPUs (Intel Xeon).", "Of these, the runs added for the analysis of the shells (methods run: r²SCAN) used 80 vCPU-seconds.", "Of these, the runs added for the analysis of the band edges (methods run: r²SCAN) used 96 vCPU-seconds.", "A calculation may also rest on runs that weren't added for it."]}}